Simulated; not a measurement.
{"formula": "Mo2C", "space_group": "Pbcn", "property": "relaxed structure and ground state", "method": {"name": "B3LYP", "program": "dft", "in_general": "The crystal is relaxed with density functional theory in a plane-wave PAW code, using B3LYP, a hybrid functional that was fitted to molecules, with a fifth of exact exchange, with spin. DFT starts from a learned potential's guess (PET-MAD or PET-OMat) where that lies near the starting structure, and from the starting structure too where the guess goes far. A few collinear magnetic orders are tried wherever a moment survives, and the relaxation keeps the starting symmetry unless such an order lowers it. All this is at 0 K, for perfectly ordered crystals, without zero-point energy, spin–orbit coupling, a Hubbard U or long-range dispersion forces. Here r²SCAN relaxes each crystal first and searches its magnetic orders. B3LYP then relaxes it again on a coarser k-mesh, and its energy is corrected to the usual mesh by the change that r²SCAN shows between the two. In HSE06, where we tested it, that leaves an error of about 2 meV per atom in an insulator, and up to 20 in a metal. Where both functionals give a crystal no moments and a gap of over 0.15 eV, and r²SCAN shows that the coarser mesh displaces its structure, that is corrected in the same way."}, "notes": ["B3LYP began from r²SCAN's result, and ran on a coarser k-mesh. Its energy is corrected to the usual mesh by the change that r²SCAN shows between the two, which in a metal leaves it uncertain by 5 to 20 meV per atom."], "values": {"volume_Å3_per_atom": 12.59, "density_g_per_cm3": 8.97, "formation_energy_eV_per_atom": -0.062, "band_gap_eV": 0.0, "magnetic_order": "none"}, "structure": {"cell": {"a": 4.736, "b": 6.071, "c": 5.254}, "sites": [["Mo", "8d", 0.2453, 0.1217, 0.0783], ["C", "4c", 0, 0.378, 0.25]], "relaxed_in": "B3LYP", "starting_structure": "a calculated one from the Materials Project", "before_relaxation": {"space_group": "Pbcn", "cell": {"a": 4.729, "b": 6.053, "c": 5.21}, "sites": [["Mo", "8d", 0.2455, 0.122, 0.0795], ["C", "4c", 0, 0.3775, 0.25]]}}, "notes_on_the_results": {"notes": ["Relaxed Mo₂C: space group Pbcn, 12 atoms in the primitive cell, 12.59 Å³ per atom, 8.97 g/cm³", "Neighbours: Mo has 3 C (1 at 2.10, 1 at 2.11 and 1 at 2.14 Å) and 12 Mo at 2.87 to 3.05 Å. C has 6 Mo (2 at 2.10, 2 at 2.11 and 2 at 2.14 Å) [CMo₆ octahedron].", "Formation energy: −0.062 eV per atom, from bcc Mo (space group Im-3m) and graphite (space group P6_3/mmc).", "Magnetism: no moments. No lower state with moments came from a search in r²SCAN, or from a start with high spins in B3LYP.", "r²SCAN had relaxed the crystal to 12.41 Å³ per atom.", "Band gap (B3LYP): none, so it is a metal."]}, "run_times": {"this_calculation": ["r²SCAN single point, 7 runs (12 atoms): from 6 s (72 k-points) to 19 s (588 k-points) on 4 vCPUs, summing to 87 s.", "r²SCAN relaxation (12 atoms, 252 k-points, 6 steps): 16 s on 4 vCPUs (AMD EPYC).", "r²SCAN relaxation (12 atoms, 588 k-points, 4 steps): 8 s on 16 vCPUs (AMD EPYC).", "B3LYP single point, 3 runs (12 atoms, 72 k-points): from 67 s to 2.1 min (spin-polarised) on 16 vCPUs (AMD EPYC), summing to 4.6 min.", "B3LYP relaxation (12 atoms, 72 k-points, 6 steps): 8.9 min on 16 vCPUs (Intel Xeon).", "Together these used 3.8 vCPU-hours."]}}